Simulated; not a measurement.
{"formula": "RbAuBr3", "space_group": "C2/m", "property": "band gap", "method": {"name": "HSE06, without phonons or spin–orbit coupling, but for the values that name the coupling", "program": "dft", "known_error": "In our one test on a compound with trivalent Cu, Ag or Au, the mixed-valent AgO, HSE06's gap was a few tenths of an eV narrower than the measured one, though it often overstates other metals' gaps between d levels."}, "notes": ["HSE06's band edges were sought on its k-mesh, at points where the ground state's bands lie at or near their edges, and where its own levels pointed to a narrower gap. So a place that symmetry doesn't fix is usually taken from those bands, and is only rough.", "The change that spin–orbit coupling makes to the gap is from HSE06 made self-consistent with it.", "Coordinates of k are in the reciprocal axes of the conventional cell."], "values": {"band_gap_eV": 0.77, "gap_type": "indirect", "valence_top_at": "near k = (0.44, 0, −0.4)", "conduction_bottom_at": "near k = (0, 0.5, 0)", "least_direct_gap_eV": 0.86, "least_direct_gap_at": "near k = (0, 0.47, 0)", "band_gap_with_spin_orbit_eV": 0.75, "least_direct_gap_with_spin_orbit_eV": 0.85}, "structure": {"cell": {"a": 12.751, "b": 7.342, "c": 8.022, "beta": 120.32}, "sites": [["Rb", "4i", 0.2656, 0, 0.7676], ["Au", "2a", 0, 0, 0], ["Au", "2d", 0, 0.5, 0.5], ["Br", "4i", 0.279, 0, 0.3467], ["Br", "8j", 0.0308, 0.2382, 0.8082]], "relaxed_in": "r²SCAN+rVV10", "starting_structure": "a measured one from the Crystallography Open Database"}, "ground_state": {"method": "r²SCAN+rVV10", "program": "dft", "energy_above_hull_meV_per_atom": 0, "band_gap_eV": 0.43, "band_gap_with_spin_orbit_eV": 0.39, "magnetic_order": "none"}, "notes_on_the_results": {"notes": ["In hindsight, the test on AgO probably shows no error of HSE06's."]}, "run_times": {"this_property": ["HSE06 single point with band energies, 2 runs (10 atoms): 16 s (16 k-points, bands at 2 k-points) and 30 s (48 k-points, bands at 7 k-points) on 16 vCPUs (AMD EPYC).", "HSE06+SOC single point with band energies (10 atoms, 16 k-points, bands at 2 k-points): 1.8 min on 16 vCPUs (AMD EPYC).", "Together these used 42 vCPU-minutes."]}}